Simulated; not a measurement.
{"formula": "Au3SbS3", "space_group": "R3c", "property": "point defect", "of": {"defect": "Au vacancy"}, "method": {"name": "r²SCAN supercell at one k-point, searched from several starting structures in PBEsol, corrected for its size, and set against HSE06's band edges", "program": "VASP 6.6.1, with our DFT code for the band edges and the permittivity, and pydefect 0.10.1 for the correction"}, "notes": ["Charges from +3 to −3 were calculated, in a supercell of 56 atoms whose images lie 11.0 Å apart. There, at one mean-value k-point, away from Γ, VASP relaxed 26 defect structures with PBEsol, and then, with r²SCAN, the best at each charge that the defect held. A relaxation stops, often at its first step in the second functional, once it is predicted to gain under 4 meV more in the first or 8 meV in the second, and that gain is counted. One that runs out of steps may have up to 50 meV left. The size correction (after Kumagai and Oba) uses a static permittivity of 11.7 to 12.6 by axis.", "The remaining notes are on the crystal's structure and ground state.", "The gap in r²SCAN is typically 20 to 30% too narrow, by our tests."], "caution": "Some of these results are doubtful; see the notes after them.", "structure": {"cell": {"a": 10.952, "c": 9.267}, "sites": [["Au", "18b", 0.0628, 0.281, 0], ["Sb", "6a", 0, 0, 0.3147], ["S", "18b", 0.2102, 0.4445, 0.831]], "relaxed_in": "r²SCAN", "starting_structure": "a guess, made by putting other elements into another crystal's structure, and relaxing or resizing it with learned potentials"}, "values": {"host_band_gap_eV": 2.01, "stable_charges": [0, -1], "transition_levels": [{"charges": "0/-1", "above_valence_band_eV": 0.42, "below_conduction_band_eV": 1.59}], "formation_energy_with_fermi_level_at_valence_band_top_eV": {"+2": 1.25, "+1": 1.5, "0": 1.06, "-1": 1.48, "-3": 6.03}, "formation_energy_with_fermi_level_in_mid_gap_eV": 0.48, "growth_for_these_energies": {"favours_the_defect": "most", "chemical_potentials_from_elements_at_0_K_eV": {"Au": -0.08}, "in_equilibrium_with": ["solid Au₂S from the Materials Project", "solid AuS from our own calculations"]}, "opposite_growth": {"chemical_potentials_from_elements_at_0_K_eV": {"Au": 0.0}, "in_equilibrium_with": ["elemental Au"], "adds_to_formation_energy_eV": 0.08}, "unpaired_electrons": {"0": 1, "-1": 0}, "capture_of_a_carrier": {"charge_before": 0, "captures": "electron", "zero_phonon_line_eV": 1.59, "relaxation_energy_eV": 0.33, "mean_phonon_energy_meV": 19, "huang_rhys_factor": 17.3, "classical_barrier_to_nonradiative_capture_eV": 1.19, "emission_peak_if_radiative_eV": 1.25, "emission_width_at_300_K_eV": 0.32}}, "ground_state": {"method": "r²SCAN", "program": "our DFT code", "energy_above_hull_meV_per_atom": 3, "magnetic_order": "none"}, "notes_on_the_results": {"notes": ["Aligned by the mean electrostatic potential, HSE06's valence-band top lies 0.34 eV below r²SCAN's, and its conduction-band bottom 0.13 eV above r²SCAN's, whose gap is 1.54 eV with the supercell's settings. These values leave out spin–orbit coupling, which narrows the ground state's gap by 0.09 eV. Unless it is said below, a deep level stays put while those edges move, so its depth changes by that edge's shift.", "No positive state was found to be stable in the gap (though the crossing (+3/0) lies only 0.01 eV inside the valence band).", "At a charge of −1, its 2 nearest S (at first 2.32 Å away) move by under 0.05 Å on average. At a charge of 0, with one unpaired electron and 55% of the atoms' spin on one S and one Au, its 2 nearest S (at first 2.32 Å away) move by up to 0.2 Å outwards and 0.1 Å inwards.", "At a charge of +3 it or the atoms near it can rearrange, but the best such structure that was found misses being stable by 0.02 eV where it comes nearest: one S atom nearby moves 2.4 Å, into the empty site, and then has 1 S at 2.06 Å and 1 Au at 2.42 Å.", "These energies put the crystal 3 meV per atom above its competing phases of other formulas, which is within the functional's error, so it is taken as level with them, which narrows the chemical potentials' range or fixes them.", "At a charge of 0 the defect can capture an electron from the conduction-band bottom, which frees 1.59 eV. The atoms then move, by 7.2 amu^½ Å in mass-weighted distance, and give 0.33 eV to phonons, so the emission peaks at 1.25 eV. Of that relaxation, 0.03 eV is the correction for the cell's size, mostly for the ions' polarisation beyond it. The motion and its forces are only those within the cell. By the forces that set off that motion, the phonons' mean energy is 19 meV, and so the Huang–Rhys factor is 17. That makes the band 0.19 eV wide at half its height in the cold, and 0.32 eV at 300 K. The two states' parabolas cross 1.2 eV up, which is the classical barrier to capture without light. Any error in HSE06's gap passes into these energies. Stiff modes rule the phonons' mean energy, so the Huang–Rhys factor is a lower bound. In our tests in GaN, this method's emission peaks were 0.15 to 0.9 eV too low.", "These numbers aren't settled, and are only for information. With the Fermi level at the valence-band top, the formation energy came out at 1.08 eV at a charge of +3.", "With the Fermi level less than 0.52 eV below the conduction-band bottom its energy is below zero, so it would form until it had pushed the Fermi level back.", "At a charge of −3, where it isn't stable, the last carriers may be the band's own, which only so small a cell holds near the defect. Only the nearest neighbours are listed, so longer bonds may be left out.", "The remaining notes are on the crystal's structure and ground state.", "Learned potentials relaxed some other structures of this formula and put them higher, and DFT didn't calculate them, so one may still be lower."], "on_the_method": {"known_error": "This sort of defect wasn't checked systematically, but donors' levels deeper than 0.1 eV were 0.4 eV from measured ones on average, and anion vacancies' 0.6 eV; formation energies were 0.5 eV off for Schottky and Frenkel pairs, nearly all in halides, and a like calculation of neutral oxygen vacancies was 0.8 eV off."}}, "run_times": {"this_property": ["Our DFT code, r²SCAN single point (14 atoms, 54 k-points): 14 s on 4 vCPUs (Intel Xeon).", "Our DFT code, HSE06 single point with band energies (14 atoms, 54 k-points, bands at 4 k-points): 2.9 min on 16 vCPUs (Intel Xeon).", "Our DFT code, r²SCAN single point with band energies (14 atoms, 4×4×4 k-mesh, bands at 4 k-points): 12 s on 4 vCPUs (Intel Xeon).", "Our DFT code, r²SCAN DFPT Γ-point phonons, permittivity and Born charges with their ground state (14 atoms, 54 k-points, further k-points of its own for the field's response): 61 s on 16 vCPUs (AMD EPYC).", "pydefect, finite-size charge corrections, 30 runs: 2 to 3 s each on 4 vCPUs (AMD EPYC), summing to 77 s.", "Its runs, timed or not, include those on the perfect crystal, and any on an element, but not those behind its hull of competing phases."]}}